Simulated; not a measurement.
{"series": "dissociative adsorption, as the top layers change (reaction: SiHCl₃(g) → SiHCl₂* + Cl*; crystal: Ge; face: (001)-2×1; cover of the other sites: none; site: whichever two nearby dimer atoms give the lowest path)", "what_changes": "the top layers", "about": "These values are gathered from the members' own records, and the series may have further members that aren't given here. A pair of members is compared in the methods that have both. The methods disagree on it if two put it in opposite orders, each by more than any stated margin, and it's otherwise too close to tell if one is within that margin. Signs are counted likewise. A percentage is null where the mean size is within the margin. Agreement between methods doesn't show that they're right.", "quantities": [{"quantity": "the adsorption energy, in eV", "methods_and_checks": ["Plane-wave PAW DFT on slabs in the DFT code, with no zero-point terms. A learned potential proposed the structures, r²SCAN+rVV10 converged them, and any other method is a single point on those. This sort of step missed our check against measurements. Against 3 measured activation energies of hydrides' and HCl's sticking on Si(001) and Ge(001), with zero-point terms added and the lowest of our mechanisms for each, r²SCAN+rVV10 was off by 0.33 eV on average (98% of their mean size), and too low in each. On the same structures the error was 0.26 eV (77%) in HSE06-D3(BJ), 0.21 eV (62%) in rev-vdW-DF2, 0.19 eV (57%) in RPBE. An apparent activation energy of sticking is only a rough measure of the saddle's energy from the gas. RPBE has no dispersion term, so can put a state that dispersion binds, as it does a large adsorbed molecule, far too high. The methods' agreement is therefore also counted without it."], "members": [{"member": "the crystal's own, at whichever two nearby dimer atoms give the lowest path (bare Ge and bare Ge)", "r²SCAN+rVV10": -0.42, "HSE06-D3(BJ)": -0.59, "rev-vdW-DF2": -0.38, "RPBE": 0.25}, {"member": "with its top layer of Si, at whichever two nearby dimer atoms give the lowest path (bare Si and bare Si)", "note": "Its own record lists a doubt.", "r²SCAN+rVV10": -0.48, "HSE06-D3(BJ)": -0.71, "rev-vdW-DF2": -0.42, "RPBE": 0.46}], "agreement": {"margin": 0.03, "all methods but RPBE": {"on_each_member's_sign": {"agree": 2, "disagree": 0}, "on_each_pair's_order": {"agree": 1, "disagree": 0}}, "all methods": {"on_each_member's_sign": {"agree": 0, "disagree": 2}, "on_each_pair's_order": {"agree": 0, "disagree": 1}}, "HSE06-D3(BJ) against r²SCAN+rVV10": {"on_each_member's_sign": {"agree": 2, "disagree": 0}, "on_each_pair's_order": {"agree": 1, "disagree": 0}, "mean_difference": -0.2, "mean_absolute_difference_as_percent_of_the_mean_size": 44.4, "mean_absolute_difference_in_changes_between_members_as_percent_of_their_mean_size": 100.0}, "rev-vdW-DF2 against r²SCAN+rVV10": {"on_each_member's_sign": {"agree": 2, "disagree": 0}, "on_each_pair's_order": {"agree": 1, "disagree": 0}, "mean_difference": 0.05, "mean_absolute_difference_as_percent_of_the_mean_size": 11.1, "mean_absolute_difference_in_changes_between_members_as_percent_of_their_mean_size": 33.3}, "RPBE against r²SCAN+rVV10": {"on_each_member's_sign": {"agree": 0, "disagree": 2}, "on_each_pair's_order": {"agree": 0, "disagree": 1}, "mean_difference": 0.805, "mean_absolute_difference_as_percent_of_the_mean_size": 178.9, "mean_absolute_difference_in_changes_between_members_as_percent_of_their_mean_size": 450.0}}}, {"quantity": "the reaction energy, in eV", "methods_and_checks": ["Plane-wave PAW DFT on slabs in the DFT code, with no zero-point terms. A learned potential proposed the structures, r²SCAN+rVV10 converged them, and any other method is a single point on those. This sort of step missed our check against measurements. Against 3 measured activation energies of hydrides' and HCl's sticking on Si(001) and Ge(001), with zero-point terms added and the lowest of our mechanisms for each, r²SCAN+rVV10 was off by 0.33 eV on average (98% of their mean size), and too low in each. On the same structures the error was 0.26 eV (77%) in HSE06-D3(BJ), 0.21 eV (62%) in rev-vdW-DF2, 0.19 eV (57%) in RPBE. An apparent activation energy of sticking is only a rough measure of the saddle's energy from the gas. RPBE has no dispersion term, so can put a state that dispersion binds, as it does a large adsorbed molecule, far too high. The methods' agreement is therefore also counted without it."], "members": [{"member": "the crystal's own, at whichever two nearby dimer atoms give the lowest path (bare Ge and bare Ge)", "r²SCAN+rVV10": -1.63, "HSE06-D3(BJ)": -1.84, "rev-vdW-DF2": -1.36, "RPBE": -0.65}, {"member": "with its top layer of Si, at whichever two nearby dimer atoms give the lowest path (bare Si and bare Si)", "note": "Its own record lists a doubt.", "r²SCAN+rVV10": -2.45, "HSE06-D3(BJ)": -2.63, "rev-vdW-DF2": -2.2, "RPBE": -1.5}], "agreement": {"margin": 0.03, "all methods but RPBE": {"on_each_member's_sign": {"agree": 2, "disagree": 0}, "on_each_pair's_order": {"agree": 1, "disagree": 0}}, "all methods": {"on_each_member's_sign": {"agree": 2, "disagree": 0}, "on_each_pair's_order": {"agree": 1, "disagree": 0}}, "HSE06-D3(BJ) against r²SCAN+rVV10": {"on_each_member's_sign": {"agree": 2, "disagree": 0}, "on_each_pair's_order": {"agree": 1, "disagree": 0}, "mean_difference": -0.195, "mean_absolute_difference_as_percent_of_the_mean_size": 9.6, "mean_absolute_difference_in_changes_between_members_as_percent_of_their_mean_size": 3.7}, "rev-vdW-DF2 against r²SCAN+rVV10": {"on_each_member's_sign": {"agree": 2, "disagree": 0}, "on_each_pair's_order": {"agree": 1, "disagree": 0}, "mean_difference": 0.26, "mean_absolute_difference_as_percent_of_the_mean_size": 12.7, "mean_absolute_difference_in_changes_between_members_as_percent_of_their_mean_size": 2.4}, "RPBE against r²SCAN+rVV10": {"on_each_member's_sign": {"agree": 2, "disagree": 0}, "on_each_pair's_order": {"agree": 1, "disagree": 0}, "mean_difference": 0.965, "mean_absolute_difference_as_percent_of_the_mean_size": 47.3, "mean_absolute_difference_in_changes_between_members_as_percent_of_their_mean_size": 3.7}}}]}